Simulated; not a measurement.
{"property": "hyperfine couplings of a paramagnetic defect, as ESR and ENDOR would see them", "host": "cubic BN", "formula": "BN", "defect": "Si on a site of B", "symbol": "Si_B", "charge": 0, "spin_S": "1/2", "method": "Every coupling is calculated by DFT, and not measured, in the plane-wave PAW program VASP 6.6.1 (a patched build), with the tensors as in Szász, Hornos, Marsman and Gali (Phys. Rev. B 88, 075202). Each is under its method's name: the screened hybrid HSE06; DD-PBE0, an unscreened hybrid with a share of 1/ε∞ = 0.224 of exact exchange (with ε∞ from r²SCAN in our DFT code); the meta-GGA r²SCAN; or the GGA PBEsol. With less exact exchange a trapped carrier tends to spread further. The cell has 216 sites, on r²SCAN's lattice from our DFT code, with the Γ point alone, a cutoff of 400 eV and the PAW files B, N and Si_GW. The starting structure and the spin came from an earlier search over sites, shapes and spins, in r²SCAN and HSE06 in our DFT code. HSE06 relaxed it at that spin, aiming at forces under 0.05 eV/Å. Each method was then made self-consistent at that one structure and spin, from HSE06's orbitals. The contact term includes VASP's perturbative term for the core's polarisation at B and N, which VASP finds with a GGA's potential in every method. It leaves out the frozen core's polarisation at Si. The calculation is scalar-relativistic, with no spin–orbit coupling, and so has no g shift and no orbital term. It has no vibrations either. Nuclear spins, moments and abundances are from EasySpin's table, after Stone (IAEA INDC(NDS)-0658 and 0650).", "lab_check": "For nuclei other than transition-metal guests' own, the method passed its check against 73 measured couplings of 45 centres: HSE06's median error in a coupling's size was 7%, with 65 within 30%. DD-PBE0's was 7%, r²SCAN's 10% and PBEsol's 19%. HSE06's median error in 16 measured quadrupole couplings' sizes was 8%, and 58 of 71 centres had the point group of their source's model. Signs weren't checked, and many of the measured values were read from abstracts or from others' tables. Another 8 measured centres have no finished calculation.", "known_error": "In tests in HSE06 on a few centres, the largest coupling of the atom with the most spin changed by up to 7% in a cell twice as large (5 centres, in SiC, AlN, Si₃N₄ and HfO₂), by up to 3% with a higher cutoff and finer grids (9 centres), and by under 1% when relaxed further (10). In the first two of those tests, weaker couplings changed by up to 11% and 6%. All of those were at the Γ point. For five more centres in smaller cells of InGaZnO₄, In₂O₃ and ZnO, three of them at a mean-value point, the higher cutoff and finer grids changed none by over 4%. In narrower gaps the spin reaches further, and the errors are larger: for Se⁺ in Si, in PBEsol, 512 sites on a mesh changed the nearest Si's coupling by about 20%, and a weaker one by over a factor of two. Each PAW file was tested on a few small radicals or free ions, against all-electron X2C in PySCF in the same functional, with the coupling's operator by our own code. Each isotope below has VASP's error in a for the worst test with s-like spin, and for the worst with pure p or d spin, whose a comes from polarisation alone, where there was such a test. Those errors are percentages of the all-electron HSE06 value, and a positive one lies on the side away from zero. With p or d spin, much of r²SCAN's and PBEsol's difference from HSE06 in a is this error in the core's treatment, so b and the atoms' spins compare the functionals more fairly. The field gradients weren't tested in that way. Quadrupole couplings of B, Zn, Ga, Ge and In may be somewhat off. Searching 61 defects again, with three times the random moves, found a lower state at 7 of their 183 stable charges (4%).", "definitions": "Couplings are for H = S·A·I, with the state's whole spin S, and include the sign of the isotope's magnetic moment. The isotropic part a is the contact term. The axial part b is half of the dipolar principal value of largest size, so an axial tensor has a + 2b along its axis and a − b across it. At g = 2, 28.0 MHz splits a line by 1 mT. Vzz is the electric field gradient's principal value of largest size, and η is |Vxx − Vyy|/|Vzz|. In the methods other than HSE06, b and Vzz are from the principal values whose axes lie nearest to HSE06's. An atom's spin is the net spin, in electrons, of all the space that is nearer to it than to any other atom, so a vacancy's is shared among its neighbours. The parts by angular momentum are those within its PAW sphere, which misses much of a diffuse orbital and can take in some of a neighbour's. Places are in Å from the defect's middle. They and the axes are in the Cartesian frame of the primitive cell below. A small v is a vacancy.", "notes": ["In the search this charge was never the lowest, at any Fermi level in the gap, so it would be seen only out of equilibrium, as after light or irradiation.", "In HSE06 39% of the net spin lies on the half of the cell's atoms that are furthest from the defect and from its main spins, so the cell is too small for this state, and its couplings would be quite different in a real crystal."], "structure_in_HSE06": {"in_words": "One Si lies on a 4-fold site of B, with 4 N at 1.68 to 1.69 Å.", "atoms_as_element_x_y_z_spin": ["Si 0.00 0.00 0.00 0.04", "N 0.96 0.96 0.99 0.01", "N -0.99 0.96 -0.96 0.01", "N 0.96 -0.99 -0.96 0.01", "N -0.98 -0.98 0.98 0.01"]}, "spin_on_all_atoms_by_element": {"HSE06": {"B": 0.69, "N": 0.26, "Si": 0.04}, "DD-PBE0": {"B": 0.69, "N": 0.26, "Si": 0.04}, "r²SCAN": {"B": 0.71, "N": 0.25, "Si": 0.04}, "PBEsol": {"B": 0.67, "N": 0.29, "Si": 0.04}}, "isotopes": {"²⁹Si": {"I": "1/2", "γ/2π_MHz/T": -8.465, "natural_abundance_percent": 4.6832, "tests_on_radicals": {"with s-like spin": {"all_electron_a_in_HSE06_MHz": -416, "VASP's_error_percent": {"HSE06": 1, "r²SCAN": -5, "PBEsol": 2}}, "with pure p spin": {"all_electron_a_in_HSE06_MHz": -145, "VASP's_error_percent": {"HSE06": 3, "r²SCAN": -15, "PBEsol": 8}}, "VASP's_error_in_b_in_HSE06_percent": -1}}, "¹⁴N": {"I": "1", "γ/2π_MHz/T": 3.078, "Q_barn": 0.02044, "natural_abundance_percent": 99.632, "tests_on_radicals": {"with s-like spin": {"all_electron_a_in_HSE06_MHz": 127, "VASP's_error_percent": {"HSE06": 2, "r²SCAN": 13, "PBEsol": 5}}, "with pure p spin": {"all_electron_a_in_HSE06_MHz": 26.2, "VASP's_error_percent": {"HSE06": 6, "r²SCAN": 67, "PBEsol": 22}}, "VASP's_error_in_b_in_HSE06_percent": 3}}, "¹¹B": {"I": "3/2", "γ/2π_MHz/T": 13.663, "Q_barn": 0.04059, "natural_abundance_percent": 80.1, "tests_on_radicals": {"with s-like spin": {"all_electron_a_in_HSE06_MHz": 375, "VASP's_error_percent": {"HSE06": 1, "r²SCAN": 2, "PBEsol": 4}}, "with pure p spin": {"all_electron_a_in_HSE06_MHz": -22.0, "VASP's_error_percent": {"HSE06": 99, "r²SCAN": -81, "PBEsol": 5}}, "VASP's_error_in_b_in_HSE06_percent": 2}}}, "about_the_shells": "No symmetry was imposed on the runs. The approximate point group has those of the crystal's operations that keep the nearby atoms within 0.07 Å (0.2 Å in a flexible network, if its bonds match), and the main spins and their couplings within 15%, in HSE06 or on a mesh if one was run. Spins and tensors are averaged over it, since the supercell and its k-point often have less symmetry than the defect. Where they split like nuclei by more than that, the group found is too low. A shell is the nuclei of one element that lie about as far from the defect's middle and whose principal values match within about 5% of the largest, by symmetry or by chance. Its values are their mean, and its place, neighbours and axis are those of one of them. Only the defect's own atoms, those with the most spin and the most strongly coupled are given, and none that lies nearly as close to the defect's image in the next cell. The values are for one frozen structure, whose spin can be gathered on fewer atoms than ESR finds. A real centre that hops or tunnels between like distortions shows their average, and one on another of the host's sites may differ.", "approximate_point_group": "C3v", "shells": [{"nucleus": "²⁹Si", "count": 1, "role": "the defect's own and the one with the most spin in HSE06", "place_Å": "0.00 0.00 0.00", "neighbours": "4 N at 1.68 to 1.69 Å", "spin_on_each_atom": {"HSE06": 0.041, "DD-PBE0": 0.042, "r²SCAN": 0.038, "PBEsol": 0.037}, "spin_in_its_sphere_in_HSE06": {"s": 0.001, "p": 0.013, "d": 0.01}, "isotropic_a_MHz": {"HSE06": -7.74, "DD-PBE0": -7.62, "r²SCAN": -9.87, "PBEsol": -6.82}, "axial_b_MHz": {"HSE06": -4.54, "DD-PBE0": -4.59, "r²SCAN": -4.4, "PBEsol": -4.17}, "principal_values_in_HSE06_MHz": [-16.8, -3.2, -3.2], "axis_of_b_in_HSE06": "0.58 0.58 -0.58"}, {"nucleus": "¹⁴N", "count": 1, "place_Å": "-0.98 -0.98 0.98", "from_the_nearest_atom_with_the_most_spin_Å": 1.69, "neighbours": "3 B at 1.58 Å and 1 Si at 1.69 Å", "spin_on_each_atom": {"HSE06": 0.008, "DD-PBE0": 0.008, "r²SCAN": 0.007, "PBEsol": 0.008}, "spin_in_its_sphere_in_HSE06": {"s": 0.007}, "isotropic_a_MHz": {"HSE06": 25.0, "DD-PBE0": 25.1, "r²SCAN": 23.6, "PBEsol": 23.8}, "core's_part_of_a_in_HSE06_MHz": 0.63, "axial_b_MHz": {"HSE06": 0.06, "DD-PBE0": 0.06, "r²SCAN": 0.07, "PBEsol": 0.05}, "principal_values_in_HSE06_MHz": [25.1, 24.9, 24.9], "quadrupole_coupling_eQVzz/h_MHz": {"HSE06": -0.65, "DD-PBE0": -0.65, "r²SCAN": -0.67, "PBEsol": -0.65}, "η_in_HSE06": 0.0}, {"nucleus": "¹⁴N", "count": 3, "place_Å": "-0.92 -0.92 -2.70", "from_the_nearest_atom_with_the_most_spin_Å": 2.99, "neighbours": "4 B at 1.57 Å", "spin_on_each_atom": {"HSE06": 0.005, "DD-PBE0": 0.005, "r²SCAN": 0.005, "PBEsol": 0.005}, "spin_in_its_sphere_in_HSE06": {"s": 0.005}, "isotropic_a_MHz": {"HSE06": 18.0, "DD-PBE0": 18.1, "r²SCAN": 17.2, "PBEsol": 17.5}, "core's_part_of_a_in_HSE06_MHz": 0.46, "axial_b_MHz": {"HSE06": 0.03, "DD-PBE0": 0.03, "r²SCAN": 0.03, "PBEsol": 0.02}, "principal_values_in_HSE06_MHz": [18.1, 18.0, 18.0], "quadrupole_coupling_eQVzz/h_MHz": {"HSE06": 0.23, "DD-PBE0": 0.23, "r²SCAN": 0.23, "PBEsol": 0.22}, "η_in_HSE06": 0.19}, {"nucleus": "¹⁴N", "count": 3, "place_Å": "-0.92 2.71 -2.71", "from_the_nearest_atom_with_the_most_spin_Å": 3.94, "neighbours": "4 B at 1.55 to 1.57 Å", "spin_on_each_atom": {"HSE06": 0.005, "DD-PBE0": 0.005, "r²SCAN": 0.005, "PBEsol": 0.005}, "spin_in_its_sphere_in_HSE06": {"s": 0.005}, "isotropic_a_MHz": {"HSE06": 16.6, "DD-PBE0": 16.7, "r²SCAN": 16.0, "PBEsol": 16.2}, "core's_part_of_a_in_HSE06_MHz": 0.41, "axial_b_MHz": {"HSE06": 0.01, "DD-PBE0": 0.01, "r²SCAN": 0.01, "PBEsol": 0.01}, "principal_values_in_HSE06_MHz": [16.7, 16.6, 16.6], "quadrupole_coupling_eQVzz/h_MHz": {"HSE06": -0.16, "DD-PBE0": -0.16, "r²SCAN": -0.16, "PBEsol": -0.15}, "η_in_HSE06": 0.58}, {"nucleus": "¹⁴N", "count": 1, "place_Å": "2.70 2.70 -2.70", "from_the_nearest_atom_with_the_most_spin_Å": 4.67, "neighbours": "4 B at 1.57 Å", "spin_on_each_atom": {"HSE06": 0.004, "DD-PBE0": 0.004, "r²SCAN": 0.004, "PBEsol": 0.004}, "spin_in_its_sphere_in_HSE06": {"s": 0.004}, "isotropic_a_MHz": {"HSE06": 13.9, "DD-PBE0": 13.9, "r²SCAN": 13.5, "PBEsol": 13.8}, "core's_part_of_a_in_HSE06_MHz": 0.36, "axial_b_MHz": {"HSE06": 0.02, "DD-PBE0": 0.02, "r²SCAN": 0.02, "PBEsol": 0.02}, "principal_values_in_HSE06_MHz": [14.0, 13.9, 13.9], "quadrupole_coupling_eQVzz/h_MHz": {"HSE06": -0.04, "DD-PBE0": -0.04, "r²SCAN": -0.04, "PBEsol": -0.04}}, {"nucleus": "¹¹B", "count": 3, "place_Å": "-1.85 0.00 1.85", "from_the_nearest_atom_with_the_most_spin_Å": 2.62, "neighbours": "4 N at 1.54 to 1.58 Å", "spin_on_each_atom": {"HSE06": 0.01, "DD-PBE0": 0.01, "r²SCAN": 0.011, "PBEsol": 0.01}, "spin_in_its_sphere_in_HSE06": {"p": 0.004}, "isotropic_a_MHz": {"HSE06": 0.1, "DD-PBE0": 0.09, "r²SCAN": 1.38, "PBEsol": -0.04}, "core's_part_of_a_in_HSE06_MHz": -0.8, "axial_b_MHz": {"HSE06": 0.66, "DD-PBE0": 0.66, "r²SCAN": 0.74, "PBEsol": 0.63}, "principal_values_in_HSE06_MHz": [1.41, -0.6, -0.52], "axis_of_b_in_HSE06": "0.58 -0.57 -0.58", "quadrupole_coupling_eQVzz/h_MHz": {"HSE06": 0.48, "DD-PBE0": 0.48, "r²SCAN": 0.49, "PBEsol": 0.47}, "η_in_HSE06": 0.75}, {"nucleus": "¹¹B", "count": 6, "place_Å": "-1.86 -0.01 -1.83", "from_the_nearest_atom_with_the_most_spin_Å": 2.61, "neighbours": "4 N at 1.54 to 1.57 Å", "spin_on_each_atom": {"HSE06": 0.01, "DD-PBE0": 0.01, "r²SCAN": 0.01, "PBEsol": 0.01}, "spin_in_its_sphere_in_HSE06": {"p": 0.003}, "isotropic_a_MHz": {"HSE06": -0.14, "DD-PBE0": -0.15, "r²SCAN": 1.06, "PBEsol": -0.21}, "core's_part_of_a_in_HSE06_MHz": -0.72, "axial_b_MHz": {"HSE06": 0.6, "DD-PBE0": 0.61, "r²SCAN": 0.67, "PBEsol": 0.56}, "principal_values_in_HSE06_MHz": [1.06, -0.83, -0.65], "axis_of_b_in_HSE06": "-0.50 0.59 0.63", "quadrupole_coupling_eQVzz/h_MHz": {"HSE06": 0.51, "DD-PBE0": 0.5, "r²SCAN": 0.52, "PBEsol": 0.49}, "η_in_HSE06": 0.77}, {"nucleus": "¹¹B", "count": 3, "place_Å": "-0.01 1.83 -1.83", "from_the_nearest_atom_with_the_most_spin_Å": 2.58, "neighbours": "4 N at 1.55 to 1.57 Å", "spin_on_each_atom": {"HSE06": 0.015, "DD-PBE0": 0.015, "r²SCAN": 0.014, "PBEsol": 0.013}, "spin_in_its_sphere_in_HSE06": {"p": 0.003}, "isotropic_a_MHz": {"HSE06": -0.31, "DD-PBE0": -0.34, "r²SCAN": 0.94, "PBEsol": -0.19}, "core's_part_of_a_in_HSE06_MHz": -0.51, "axial_b_MHz": {"HSE06": 0.69, "DD-PBE0": 0.69, "r²SCAN": 0.73, "PBEsol": 0.63}, "principal_values_in_HSE06_MHz": [1.06, -1.0, -0.99], "axis_of_b_in_HSE06": "0.54 -0.60 0.60", "quadrupole_coupling_eQVzz/h_MHz": {"HSE06": 0.51, "DD-PBE0": 0.51, "r²SCAN": 0.52, "PBEsol": 0.49}, "η_in_HSE06": 0.71}], "agreement_between_methods": {"about": "Each is against HSE06. The overlap is 1 − Σ|s − s′|/Σ(|s| + |s′|) over all atoms, and is 1 where their spins are the same. The counts and the mean are over the shells above that have a principal value of 5 MHz or more in HSE06, and the mean is of the changes' sizes, in the principal value whose axis lies nearest to that of HSE06's largest. DD-PBE0 has nearly HSE06's share of exact exchange in this host, so their agreement is little test.", "DD-PBE0": {"overlap_of_the_atoms'_spins": 1.0, "shells_with_the_same_sign_of_a": "5 of 5", "same_strongest_shell": true, "mean_change_in_the_largest_principal_value_percent": 0}, "r²SCAN": {"overlap_of_the_atoms'_spins": 0.98, "shells_with_the_same_sign_of_a": "5 of 5", "same_strongest_shell": true, "mean_change_in_the_largest_principal_value_percent": 5}, "PBEsol": {"overlap_of_the_atoms'_spins": 0.97, "shells_with_the_same_sign_of_a": "5 of 5", "same_strongest_shell": true, "mean_change_in_the_largest_principal_value_percent": 4}}, "host_crystal": {"space_group": "F-43m", "primitive_cell_Å": ["1.8049 -1.8049 0.0000", "-1.8049 0.0000 -1.8049", "1.8049 1.8049 0.0000"], "supercell_matrix": [[-3, 0, 3], [-3, 0, -3], [-3, -6, -3]], "nearest_image_Å": 10.8}, "run_times": ["a rough start in PBEsol or PBEsol+U, an HSE06 relaxation, and the couplings in HSE06 and then in the three other methods, in VASP (216 atoms): 3,888 s on 16 vCPUs (AMD EPYC)."]}